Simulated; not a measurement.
{"formula": "CsRbZrO3", "space_group": "C2/c", "property": "relaxed structure and formation energy", "method": {"name": "r²SCAN", "program": "dft", "known_error": "On oxides and halides in our tests, it missed measured formation enthalpies by 0.07 eV per atom and volumes by 1% on average. Its competing phases and elements may have used any of our builds. Put on one zero, their energies agreed within 0.13 meV per atom in nine of ten, but about one magnetic run in fifty ended in another state."}, "notes": ["A learned potential took the relaxation's first steps, and DFT finished it. No distortion of lower symmetry was looked for, except any that an order of spins or orbitals brings, so the crystal may be unstable against one.", "The hull is built from a list of measured and predicted phases of these elements, in the same method. Most of those were relaxed by a learned potential and then loosely by DFT, which in a few left the potential's cell as it was.", "In our tests the cohesive energies of 22 transition metals missed by 0.4 eV per atom on average, and a compound carries its elements' errors in proportion.", "A label such as O1 counts that element's sites, in the structure's order.", "The formation energy is relative to bcc Cs, bcc Rb, ω-Zr (lower in r²SCAN than its usual form) and O₂ molecules.", "Our list of phases has no other structure of this formula, so none was compared.", "The gap in r²SCAN is typically 20 to 30% too narrow, by our tests."], "structure": {"cell": {"a": 6.682, "b": 12.991, "c": 5.969, "beta": 96.25}, "sites": [["Cs", "4e", 0, 0.2511, 0.25], ["Rb", "4e", 0, 0.5865, 0.25], ["Zr", "4e", 0, 0.9506, 0.25], ["O", "4e", 0, 0.802, 0.25], ["O", "8f", 0.1946, 0.0196, 0.4977]], "relaxed_in": "r²SCAN", "before_relaxation": {"source": "a calculated one from the Alexandria database", "space_group": "C2/c", "cell": {"a": 6.776, "b": 13.248, "c": 6.02, "beta": 94.9}, "sites": [["Cs", "4e", 0, 0.2474, 0.25], ["Rb", "4e", 0, 0.5856, 0.25], ["Zr", "4e", 0, 0.9501, 0.25], ["O", "4e", 0, 0.8021, 0.25], ["O", "8f", 0.1951, 0.016, 0.4969]]}}, "values": {"formation_energy_eV_per_atom": -2.655, "energy_above_hull_meV_per_atom": 11, "cohesive_energy_eV_per_atom": 5.26, "band_gap_eV": 4.1, "gap_is_direct": true, "least_direct_gap_eV": 4.1, "density_g_per_cm3": 4.61, "volume_Å3_per_atom": 21.46, "magnetic_order": "none", "dimensions_of_bonding": 3, "is_polar": false, "nearest_neighbours_Å": {"Zr–O": 1.93, "Rb–O": 2.77, "Cs–O": 3.06}, "neighbours": {"Cs": "8 O at 3.06 to 3.83 Å and 2 Rb at 3.65 Å [2 more O at 4.09 Å]", "Rb": "5 O (2 at 2.77, 2 at 2.79 and 1 at 2.80 Å)", "Zr": "5 O (1 at 1.93, 2 at 2.06 and 2 at 2.13 Å)", "O1": "1 Zr at 1.93 Å, 1 Rb at 2.80 Å and 4 Cs (2 at 3.06 and 2 at 3.41 Å)", "O2": "2 Zr at 2.06 and 2.13 Å (102° apart), 2 Rb at 2.77 and 2.79 Å and 2 Cs at 3.54 and 3.83 Å"}, "shortest_distances_of_other_pairs_Å": {"Zr–Zr": 3.25, "Rb–Rb": 3.74, "Rb–Zr": 3.78, "Cs–Zr": 3.9}, "lowest_mixture_of_other_formulas": [{"formula": "Cs2ZrO3", "space_group": "Cmcm", "share_of_atoms": 0.5, "formation_energy_eV_per_atom": -2.667, "structure_is_from": "the Materials Project"}, {"formula": "Rb2ZrO3", "space_group": "Cmc2_1", "share_of_atoms": 0.5, "formation_energy_eV_per_atom": -2.665, "structure_is_from": "the Materials Project"}], "energy_above_that_mixture_meV_per_atom": 11}, "notes_on_the_results": {"notes": ["Through its 5 O, Zr shares edges with 2 Zr. That count leaves out Cs and Rb.", "No moments survive from a start with parallel spins.", "The band gap is direct, at Γ."]}, "run_times": {"relaxation_and_ground_state": ["The learned potential PET-MAD, first guess at the structure, which DFT may not use (12 atoms): 12 s on 4 vCPUs (AMD EPYC).", "r²SCAN single point, 2 runs (12 atoms): 13 s (160 k-points) and 21 s (36 k-points, spin-polarised) on 4 vCPUs.", "r²SCAN relaxation (12 atoms, 36 k-points, 6 steps): 11 s on 4 vCPUs (AMD EPYC).", "r²SCAN single point with band energies (12 atoms, 36 k-points, bands at 97 k-points): 10 s on 16 vCPUs (Intel Xeon).", "r²SCAN single point with band energies (12 atoms, 36 k-points, bands at 5 k-points): 17 s on 4 vCPUs (Intel Xeon).", "Together these used 7.6 vCPU-minutes."]}}